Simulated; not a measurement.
{"formula": "AgTi4Se8", "space_group": "R-3m", "property": "relaxed structure and formation energy", "method": {"name": "r²SCAN", "program": "dft", "known_error": "On compounds other than oxides and halides in our tests, it missed measured formation enthalpies by 0.06 eV per atom and volumes by 1.6% on average. Its competing phases and elements may have used any of our builds. Put on one zero, their energies agreed within 0.13 meV per atom in nine of ten, but about one magnetic run in fifty ended in another state."}, "notes": ["A learned potential took the relaxation's first steps, and DFT finished it. No distortion of lower symmetry was looked for, except any that an order of spins or orbitals brings, so the crystal may be unstable against one.", "The hull is built from a list of measured and predicted phases of these elements, in the same method. Most of those were relaxed by a learned potential and then loosely by DFT, which in a few left the potential's cell as it was.", "In our tests the cohesive energies of 22 transition metals missed by 0.4 eV per atom on average, and a compound carries its elements' errors in proportion.", "The states at the Fermi level are averaged over about 0.1 eV.", "A label such as Ti1 counts that element's sites, in the structure's order.", "The formation energy is relative to fcc Ag, ω-Ti (lower in r²SCAN than its usual form) and trigonal Se.", "Our list of phases has no other structure of this formula, so none was compared."], "caution": "Some of these results are doubtful; see the notes after them.", "values": {"formation_energy_eV_per_atom": -1.161, "energy_above_hull_meV_per_atom": 36, "cohesive_energy_eV_per_atom": 4.38, "band_gap_eV": 0.0, "states_at_fermi_level_per_eV_per_atom": 0.37, "unenhanced_sommerfeld_coefficient_mJ_per_K2_per_mol_of_atoms": 0.87, "density_g_per_cm3": 5.06, "volume_Å3_per_atom": 23.51, "magnetic_order": "ferromagnetic", "kind_of_order_is_decided_in_this_method": false, "net_moment_μB_per_formula_unit": 0.82, "dimensions_of_bonding": 3, "is_polar": false, "nearest_neighbours_Å": {"Ti–Se": 2.56, "Ag–Se": 2.82}, "neighbours": {"Ag": "6 Se at 2.82 Å [AgSe₆ octahedron, angles 79 to 101°]", "Ti1": "6 Se at 2.56 Å [TiSe₆ octahedron]", "Ti2": "6 Se (2 at 2.56 and 4 at 2.57 Å) [TiSe₆ octahedron]", "Se1": "3 Ti at 2.56 Å", "Se2": "3 Ti (1 at 2.56 and 2 at 2.57 Å) and 1 Ag at 2.82 Å"}, "shortest_distances_of_other_pairs_Å": {"Ti–Ti": 3.58}, "lowest_mixture_of_other_formulas": [{"formula": "TiSe2", "space_group": "P-3m1", "share_of_atoms": 0.923, "formation_energy_eV_per_atom": -1.297, "structure_is_from": "the Materials Project"}, {"formula": "Ag", "share_of_atoms": 0.077}], "energy_above_that_mixture_meV_per_atom": 36}, "structure": {"cell": {"a": 7.163, "c": 20.634}, "sites": [["Ag", "3a", 0, 0, 0], ["Ti", "3b", 0, 0, 0.5], ["Ti", "9d", 0.5, 0, 0.5], ["Se", "6c", 0, 0, 0.2402], ["Se", "18h", 0.1661, 0.8339, 0.5738]], "relaxed_in": "r²SCAN", "before_relaxation": {"source": "a calculated one from the Alexandria database", "space_group": "R-3m", "cell": {"a": 7.102, "c": 21.3}, "sites": [["Ag", "3a", 0, 0, 0], ["Ti", "3b", 0, 0, 0.5], ["Ti", "9d", 0.5, 0, 0.5], ["Se", "6c", 0, 0, 0.2394], ["Se", "18h", 0.1666, 0.8334, 0.5732]]}}, "notes_on_the_results": {"notes": ["Through its 6 Se, Ag shares edges with 6 Ti, and corners with 6 Ti. Through its 6 Se, Ti1 shares edges with 6 Ti, and corners with 6 Ag. Through its 6 Se, Ti2 shares edges with 2 Ag and 6 Ti.", "The relaxed crystal is itself among the listed phases, one from Alexandria.", "The magnetic order is undecided, since the lowest states are too close to rank with confidence. DFT often gives a metal weak moments that the real one lacks, so this one's may not be real."]}, "run_times": {"relaxation_and_ground_state": ["The learned potential PET-MAD, first guess at the structure, which DFT may not use (13 atoms): 14 s on 4 vCPUs (AMD EPYC).", "r²SCAN single point, 3 runs (13 atoms): from 13 s (196 k-points, light settings) to 21 s (7×7×7 k-mesh) on 4 vCPUs (AMD EPYC), summing to 53 s.", "r²SCAN single point, 12 runs: from 8 s (13 atoms, 400 k-points) to 40 s (26 atoms, 200 k-points, spin-polarised) on 16 vCPUs (AMD EPYC), summing to 3.8 min.", "r²SCAN relaxation (13 atoms, 162 k-points, 4 steps): 11 s on 16 vCPUs (AMD EPYC).", "r²SCAN single point with band energies (13 atoms, 400 k-points, bands at 101 k-points, spin-polarised): 38 s on 16 vCPUs (AMD EPYC).", "Together these used 78 vCPU-minutes."]}}